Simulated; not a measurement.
{"formula": "La2CuAg3Sn4", "space_group": "P-4m2", "property": "plasma frequency and Fermi velocity", "method": {"name": "r²SCAN", "program": "The DFT code and BoltzTraP2 26.3.1", "known_error": "In our tests on 28 metals, its plasma frequencies missed the measured ones by 13% in the median and were mostly too high, most of all in the magnets Fe and FeSn, at 1.7 and 2.6 times the measured."}, "notes": ["BoltzTraP2 interpolated the bands from 10332 irreducible k-points. The sums over the Fermi surface are at 300 K, without spin–orbit coupling. The plasma frequency is Drude's, unscreened. All electrons are taken to have one mean free path λ, which isn't calculated. Correlations that make electrons heavier are left out."], "structure": {"cell": {"a": 4.583, "c": 11.426}, "sites": [["La", "2g", 0, 0.5, 0.2317], ["Cu", "1a", 0, 0, 0], ["Ag", "1b", 0.5, 0.5, 0], ["Ag", "2g", 0, 0.5, 0.643], ["Sn", "1c", 0.5, 0.5, 0.5], ["Sn", "1d", 0, 0, 0.5], ["Sn", "2g", 0, 0.5, 0.8758]], "relaxed_in": "r²SCAN", "starting_structure": "a calculated one from the Alexandria database"}, "values": {"plasma_frequency_eV": 4.23, "rms_fermi_velocity_1e5_m_per_s": 6.47, "resistivity_times_mean_free_path_1e-16_ohm_m2": 19.1, "lowest_plasma_frequency_eV": 3.17, "highest_plasma_frequency_eV": 4.68, "resistivity_times_mean_free_path_along_best_axis_1e-16_ohm_m2": 15.9, "resistivity_times_mean_free_path_along_worst_axis_1e-16_ohm_m2": 31.8}, "ground_state": {"method": "r²SCAN", "program": "dft", "energy_above_hull_meV_per_atom": 44, "magnetic_order": "none"}, "notes_on_the_results": {"notes": ["The plasma frequency is 4.68 eV in the ab plane and 3.17 along c, with a root mean square of 4.23. On their own k-mesh, these sums have 0.39 states per eV and atom at the Fermi level.", "The resistivity times λ is 15.9 × 10⁻¹⁶ Ω m² in the ab plane and 31.8 along c, with a harmonic mean of 19.1."]}, "run_times": {"this_property": ["r²SCAN single point with band energies (10 atoms, 196 k-points, bands at 40 k-points): 39 s on 4 vCPUs (AMD EPYC).", "r²SCAN single point with band energies, 22 runs (10 atoms, 196 k-points): from 14 s (bands at 92 k-points) to 85 s (bands at 1,291 k-points) on 16 vCPUs (AMD EPYC), summing to 19 min.", "BoltzTraP2, band interpolation and Boltzmann transport, 5 runs (10 atoms, 5 bands): from 6 s (40 irreducible k-points) to 25 s (1,386 irreducible k-points) on 4 vCPUs (AMD EPYC), summing to 56 s.", "BoltzTraP2, band interpolation and Boltzmann transport, 2 runs (10 atoms, 5 bands): 83 s (3,705 irreducible k-points) and 12 min (10,332 irreducible k-points) on 32 vCPUs (AMD EPYC).", "Together these used 12 vCPU-hours."]}}